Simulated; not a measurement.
{"guest": "C", "face": "Pd(111)", "about": "C in place of Pd, from the face inwards. That bears on whether it gathers at the face of a growing film of Pd, or is buried in it.", "method": "Plane-wave PAW DFT in VASP 6.6.1, with its usual datasets at 450 eV. rev-vdW-DF2 made the structures, from the proposals of the learned potential PET-MAD. RPBE, BEEF-vdW and r²SCAN+rVV10 are single points on those, with all lengths scaled to each one's own lattice. The face is an ideal one, in a small cell with no other defect, and energies are electronic unless they say otherwise. The slab is Pd54, 11.3 Å thick with its lowest 18 atoms held, in a cell of 0.60 nm² by 24.8 Å. Its k-mesh is 3×3 for structures and 4×4 shifted for energies, which are extrapolated from a Gaussian smearing of 0.2 eV, and have a dipole correction. The slab's runs have no spin, and each state was tested for a magnet from one start in rev-vdW-DF2. Against rev-vdW-DF2's, lengths are +1.8% in RPBE, +1.8% in BEEF-vdW, -0.3% in r²SCAN+rVV10. The guest is counted from CH4 less 2 H2, in the gas, and the atom that it replaces from solid Pd.", "search": "One Pd atom was replaced in each of 3 of its planes. At each site, PET-MAD relaxed 32 starts up to 1.5 Å off the site, and DFT the lowest one or two that stayed within 2.4 Å of it and left the other atoms on theirs. Any structure in which whole planes of the film had slid was set aside, even if lower, since these values are for the unfaulted film. The guest may be lower between the atoms, on top of the face, or where a neighbour has filled the site, none of which is sought here, and nor is any barrier.", "known_errors": ["Our check against measurements, mostly quoted ones, had only lone atoms in pure metals, with no halogen and only two on a lattice site. It added the interstitials' zero-point energies. For the deepest H's energy against the enthalpy of solution in the bulk, in 14 cases (H), rev-vdW-DF2 was off by a mean 0.11 eV (24% of their mean size), and by 21% in the changes between them, which met our mark. The first figure is 42% in RPBE, 52% in BEEF-vdW and 23% in r²SCAN+rVV10. For the face's state against the deepest, beside the enthalpy of segregation, in 15 cases (C, S, Si and H), rev-vdW-DF2 was off by a mean 0.29 eV (23% of their mean size), and by 56% in the changes between them, which missed our mark. The first figure is 25% in RPBE, 25% in BEEF-vdW and 30% in r²SCAN+rVV10. Those on a lattice site were off by 0.70 eV (50%) and 0.75 eV (79%), against measurements that we had marked beforehand as weak.", "In random samples, the differences between a case's states and tops moved by a mean 0.01 eV (1% of their mean size) and at most 0.10 eV, in 174 cases, with two more k-points each way in rev-vdW-DF2. Lone atoms' formation energies then moved by a mean 0.01 eV (1% of their mean size) and at most 0.14 eV, in 171 cases. The Bader charges' grid wasn't tested.", "Our DFT code, a second code with its own datasets, differed on the energies between states and tops by a mean 0.02 eV (1% of their mean size) and at most 0.14 eV, in 122 cases, and in r²SCAN+rVV10 by a mean 0.02 eV (1% of their mean size) and at most 0.15 eV, in 122 cases. It didn't repeat the formation energies.", "On lattice sites, a larger slab moved those differences in rev-vdW-DF2 by a mean 0.11 eV (13% of their mean size) and at most 0.53 eV, in 18 cases, and the formation energies by a mean 0.09 eV (5% of their mean size) and at most 0.59 eV, in 20 cases.", "Between the atoms, a larger slab moved those differences in rev-vdW-DF2 by a mean 0.08 eV (4% of their mean size) and at most 0.37 eV, in 9 cases, and the formation energies by a mean 0.05 eV (4% of their mean size) and at most 0.20 eV, in 9 cases.", "With three times the starts, on the same potential, 1 of 119 states and 1 of 15 tops were new or over 0.05 eV lower."], "sites": [{"site_under_the_outermost_atoms_Å": 0.0, "the_guest_lies": "beside or over the vacancy, rather than in it", "formation_energy_eV": {"rev-vdW-DF2": 2.16, "RPBE": 2.31, "BEEF-vdW": 2.15, "r²SCAN+rVV10": 2.27, "range": "0.16 eV, 7% of their mean size", "signs": "agree"}, "energy_over_that_at_4.5_Å_eV": {"rev-vdW-DF2": -0.56, "RPBE": -0.42, "BEEF-vdW": -0.52, "r²SCAN+rVV10": -0.52, "range": "0.14 eV, 28% of their mean size", "signs": "agree"}, "in_rev-vdW-DF2": {"move_off_the_site_Å": 1.98, "height_over_the_clean_face's_outermost_atoms_Å": -1.02, "nearest_neighbours_Å": {"Pd": [1.97, 1.97, 1.99, 2.01, 2.01]}, "bader_charge_e": -0.24, "largest_move_of_a_film_atom_Å": 0.14, "it_and_its_neighbours_Å": "C 0.00 0.00 -1.02; Pd -1.42 0.73 0.13; Pd 1.42 0.73 0.13; Pd 0.00 1.56 -2.26; Pd -1.37 -0.91 -2.17; Pd 1.37 -0.91 -2.17"}}, {"site_under_the_outermost_atoms_Å": 2.3, "the_guest_lies": "beside or over the vacancy, rather than in it", "formation_energy_eV": {"rev-vdW-DF2": 2.36, "RPBE": 2.41, "BEEF-vdW": 2.38, "r²SCAN+rVV10": 2.41, "range": "0.05 eV, 2% of their mean size", "signs": "agree"}, "energy_over_that_at_4.5_Å_eV": {"rev-vdW-DF2": -0.36, "RPBE": -0.32, "BEEF-vdW": -0.29, "r²SCAN+rVV10": -0.38, "range": "0.09 eV, 27% of their mean size", "signs": "agree"}, "in_rev-vdW-DF2": {"move_off_the_site_Å": 2.18, "height_over_the_clean_face's_outermost_atoms_Å": -0.95, "nearest_neighbours_Å": {"Pd": [1.94, 1.98, 1.98, 1.99, 1.99]}, "bader_charge_e": -0.22, "largest_move_of_a_film_atom_Å": 0.26, "it_and_its_neighbours_Å": "C 0.00 0.00 -0.95; Pd 1.31 0.76 0.25; Pd -1.58 0.70 0.02; Pd -0.18 -1.72 0.02; Pd 1.23 -0.88 -2.25; Pd -0.15 1.50 -2.25"}}, {"site_under_the_outermost_atoms_Å": 4.5, "the_guest_lies": "beside or over the vacancy, rather than in it", "formation_energy_eV": {"rev-vdW-DF2": 2.72, "RPBE": 2.73, "BEEF-vdW": 2.67, "r²SCAN+rVV10": 2.79, "range": "0.12 eV, 4% of their mean size", "signs": "agree"}, "in_rev-vdW-DF2": {"move_off_the_site_Å": 2.01, "height_over_the_clean_face's_outermost_atoms_Å": -3.34, "nearest_neighbours_Å": {"Pd": [1.97, 1.97, 1.97, 1.98, 1.98]}, "bader_charge_e": -0.23, "largest_move_of_a_film_atom_Å": 0.09, "it_and_its_neighbours_Å": "C 0.00 0.00 -3.34; Pd -1.37 0.79 -2.18; Pd 1.48 0.75 -2.27; Pd 0.09 -1.65 -2.27; Pd -1.33 -0.84 -4.55; Pd 0.07 1.57 -4.55"}}], "run_times": ["a search with the learned potential PET-MAD, 4 runs (54 atoms): 36 to 87 s each on 16 vCPUs (AMD EPYC, Intel Xeon).", "rev-vdW-DF2 single point on a slab in our DFT code, 4 runs (54 atoms): 88 to 422 s each on 16 vCPUs (Intel Xeon).", "r²SCAN+rVV10 single point on a slab in our DFT code, 4 runs (54 atoms): 187 to 839 s each on 16 vCPUs (Intel Xeon)."]}